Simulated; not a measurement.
{"material": "amorphous P₀.₈Hf₀.₂O₂.₄ on GaN", "family": "amorphous insulators on GaN and silicon carbide", "design": {"channel": "GaN", "host": "P", "guest": "Hf", "share": 0.2, "nitrogen": 0}, "what": "one periodic stack of amorphous P₀.₈Hf₀.₂O₂.₄ and GaN(0001), with two interfaces", "formula": "Ga120Hf7H18N120O93P28", "method": "Quenched from the melt with the learned potential PET-MAD, and partly relaxed in r²SCAN with the channel's inner planes held. The barriers use this stack's line-up, HSE06 edges for the channel, and dielectric-dependent PBE0 edges for the vibrating glass. The channel is two mirrored halves, whose backs are capped with hydrogen and face each other across a gap.", "check_against_measurements": {"summary": "Barriers for holes were compared with 18 photoemission values from three groups, mostly of simple oxides on GaN. A change of insulator within one group's values was 0.63 eV off, against 1.03 eV for predicting no change, but among the metal oxides alone it was hardly better than predicting no change. Barriers for electrons failed the same check (1.6 eV off, no better than no change), and oxynitrides, the interface's own dipole and the other properties are unchecked.", "properties": {"barrier for holes": {"bar": "missed, with an error in a change of 0.63 eV, where 0.5 was allowed and predicting no change gives 1.03", "least_change_taken_as_resolved": "0.65 eV"}}, "failed": {"barrier for electrons": "an error in a change of 1.63 eV, against a bar of 0.50 and 1.60 for predicting no change"}}, "known_limit": "Against 12 measured cases on GaN and SiC, ten of this method's conduction edges were within about 0.8 eV, as often high as low. MgO's was about 3 eV too low, and that of an oxide of Al and Ti 1.5 eV too high. So a change in the barrier for electrons between insulators was no better than predicting none.", "caveats": ["By our own rule, a cell is partly crystallised if its cations' strongest Bragg peak is over half a perfect crystal's. Glassy ones have 0.15 to 0.4 of it, and some lie between.", "The hybrid's gaps of these glasses can miss those of real films by about 2 eV either way. Silica's is 9.9 eV against a measured 8.9 (Afanas'ev and Stesmans, 2000), and MgO's barriers on GaN are 2.3 eV for holes and 0.1 for electrons, against a measured 1.2 and 2.8 (Supardan and colleagues, 2019)."], "quench_ps": 13.8, "partly_crystallised": false, "strongest_bragg_peak_of_the_cations": 0.217, "barriers_ev": {"electrons": 4.838, "holes": 1.103}, "r2scan_gap_at_one_k_point_ev": 1.118, "largest_force_left_ev_angstrom": 0.088, "structure_from_learned_potential": {"lattice_angstrom": [[9.567, 5.524, 0.0], [-9.567, 5.524, 0.0], [0.0, 0.0, 48.007]], "sites_fractional": [["Ga", 0.998, 0.4993, 0.5848], ["Ga", 0.1742, 0.8361, 0.588], ["Ga", 0.0006, 0.0012, 0.5828], ["Ga", 0.1731, 0.3336, 0.5827], ["Ga", 0.3224, 0.6685, 0.5871], ["Ga", 0.3326, 0.165, 0.5832], ["Ga", 0.5042, 0.5054, 0.5841], ["Ga", 0.6674, 0.8312, 0.5841], ["Ga", 0.5052, 0.9967, 0.5851], ["Ga", 0.6672, 0.3353, 0.5841], ["Ga", 0.837, 0.6692, 0.581], ["Ga", 0.8378, 0.1694, 0.5833], ["N", 0.1584, 0.6663, 0.5713], ["N", 0.3391, 0.0005, 0.5716], ["N", 0.1682, 0.1672, 0.5694], ["N", 0.3377, 0.5065, 0.5717], ["N", 0.5001, 0.828, 0.5715], ["N", 0.4995, 0.3344, 0.5722], ["N", 0.6686, 0.6679, 0.5692], ["N", 0.8326, 0.0001, 0.5713], ["N", 0.6694, 0.1685, 0.5718], ["N", 0.8322, 0.4985, 0.5701], ["N", 0.0054, 0.8363, 0.5708], ["N", 0.0052, 0.3367, 0.571], ["Ga", 0.1657, 0.6672, 0.531], ["Ga", 0.3334, 0.9987, 0.531], ["Ga", 0.167, 0.1669, 0.5296], ["Ga", 0.3346, 0.5022, 0.5309], ["Ga", 0.4995, 0.8318, 0.5309], ["Ga", 0.4999, 0.3337, 0.5306], ["Ga", 0.6666, 0.667, 0.5295], ["Ga", 0.833, 0.9994, 0.5303], ["Ga", 0.6664, 0.1664, 0.5306], ["Ga", 0.8336, 0.4996, 0.5299], ["Ga", 0.002, 0.834, 0.5304], ["Ga", 0.0011, 0.3346, 0.5303], ["N", 0.0, 0.5, 0.517], ["N", 0.1667, 0.8333, 0.517], ["N", 0.0, 0.0, 0.517], ["N", 0.1667, 0.3333, 0.517], ["N", 0.3333, 0.6667, 0.517], ["N", 0.3333, 0.1667, 0.517], ["N", 0.5, 0.5, 0.517], ["N", 0.6667, 0.8333, 0.517], ["N", 0.5, 0.0, 0.517], ["N", 0.6667, 0.3333, 0.517], ["N", 0.8333, 0.6667, 0.517], ["N", 0.8333, 0.1667, 0.517], ["Ga", 0.0, 0.5, 0.4763], ["Ga", 0.1667, 0.8333, 0.4763], ["Ga", 0.0, 0.0, 0.4763], ["Ga", 0.1667, 0.3333, 0.4763], ["Ga", 0.3333, 0.6667, 0.4763], ["Ga", 0.3333, 0.1667, 0.4763], ["Ga", 0.5, 0.5, 0.4763], ["Ga", 0.6667, 0.8333, 0.4763], ["Ga", 0.5, 0.0, 0.4763], ["Ga", 0.6667, 0.3333, 0.4763], ["Ga", 0.8333, 0.6667, 0.4763], ["Ga", 0.8333, 0.1667, 0.4763], ["N", 0.1667, 0.6667, 0.4629], ["N", 0.3333, 1.0, 0.4629], ["N", 0.1667, 0.1667, 0.4629], ["N", 0.3333, 0.5, 0.4629], ["N", 0.5, 0.8333, 0.4629], ["N", 0.5, 0.3333, 0.4629], ["N", 0.6667, 0.6667, 0.4629], ["N", 0.8333, 1.0, 0.4629], ["N", 0.6667, 0.1667, 0.4629], ["N", 0.8333, 0.5, 0.4629], ["N", 0.0, 0.8333, 0.4629], ["N", 1.0, 0.3333, 0.4629], ["Ga", 0.1667, 0.6667, 0.4222], ["Ga", 0.3333, 1.0, 0.4222], ["Ga", 0.1667, 0.1667, 0.4222], ["Ga", 0.3333, 0.5, 0.4222], ["Ga", 0.5, 0.8333, 0.4222], ["Ga", 0.5, 0.3333, 0.4222], ["Ga", 0.6667, 0.6667, 0.4222], ["Ga", 0.8333, 1.0, 0.4222], ["Ga", 0.6667, 0.1667, 0.4222], ["Ga", 0.8333, 0.5, 0.4222], ["Ga", 0.0, 0.8333, 0.4222], ["Ga", 1.0, 0.3333, 0.4222], ["N", 0.0, 0.5, 0.4088], ["N", 0.1667, 0.8333, 0.4088], ["N", 0.0, 0.0, 0.4088], ["N", 0.1667, 0.3333, 0.4088], ["N", 0.3333, 0.6667, 0.4088], ["N", 0.3333, 0.1667, 0.4088], ["N", 0.5, 0.5, 0.4088], ["N", 0.6667, 0.8333, 0.4088], ["N", 0.5, 0.0, 0.4088], ["N", 0.6667, 0.3333, 0.4088], ["N", 0.8333, 0.6667, 0.4088], ["N", 0.8333, 0.1667, 0.4088], ["Ga", 0.0, 0.5, 0.3681], ["Ga", 0.1667, 0.8333, 0.3681], ["Ga", 0.0, 0.0, 0.3681], ["Ga", 0.1667, 0.3333, 0.3681], ["Ga", 0.3333, 0.6667, 0.3681], ["Ga", 0.3333, 0.1667, 0.3681], ["Ga", 0.5, 0.5, 0.3681], ["Ga", 0.6667, 0.8333, 0.3681], ["Ga", 0.5, 0.0, 0.3681], ["Ga", 0.6667, 0.3333, 0.3681], ["Ga", 0.8333, 0.6667, 0.3681], ["Ga", 0.8333, 0.1667, 0.3681], ["N", 0.1667, 0.6667, 0.3547], ["N", 0.3333, 1.0, 0.3547], ["N", 0.1667, 0.1667, 0.3547], ["N", 0.3333, 0.5, 0.3547], ["N", 0.5, 0.8333, 0.3547], ["N", 0.5, 0.3333, 0.3547], ["N", 0.6667, 0.6667, 0.3547], ["N", 0.8333, 1.0, 0.3547], ["N", 0.6667, 0.1667, 0.3547], ["N", 0.8333, 0.5, 0.3547], ["N", 0.0, 0.8333, 0.3547], ["N", 1.0, 0.3333, 0.3547], ["H", 0.3333, 1.0, 0.3335], ["H", 0.1667, 0.1667, 0.3335], ["H", 0.3333, 0.5, 0.3335], ["H", 0.5, 0.8333, 0.3335], ["H", 0.6667, 0.6667, 0.3335], ["H", 0.6667, 0.1667, 0.3335], ["H", 0.8333, 0.5, 0.3335], ["H", 0.0, 0.8333, 0.3335], ["H", 1.0, 0.3333, 0.3335], ["Ga", 0.0024, 0.5012, 0.0009], ["Ga", 0.1679, 0.8314, 0.0041], ["Ga", 0.9941, 0.9946, 0.0012], ["Ga", 0.1625, 0.3313, 0.9989], ["Ga", 0.3366, 0.6687, 0.0005], ["Ga", 0.334, 0.1635, 0.0025], ["Ga", 0.5005, 0.488, 0.9968], ["Ga", 0.6686, 0.8338, 0.0009], ["Ga", 0.5004, 0.0001, 0.0012], ["Ga", 0.6676, 0.3327, 0.0027], ["Ga", 0.8382, 0.6671, 0.9996], ["Ga", 0.8339, 0.1663, 0.002], ["N", 0.1699, 0.663, 0.0148], ["N", 0.3342, 0.997, 0.0147], ["N", 0.1641, 0.1647, 0.0119], ["N", 0.3357, 0.4968, 0.0101], ["N", 0.5011, 0.8336, 0.0146], ["N", 0.5, 0.3323, 0.0154], ["N", 0.6661, 0.6612, 0.0106], ["N", 0.8304, 0.9999, 0.0152], ["N", 0.6667, 0.1648, 0.0139], ["N", 0.8355, 0.5003, 0.0138], ["N", 0.9997, 0.8327, 0.0147], ["N", 0.001, 0.335, 0.0138], ["Ga", 0.1674, 0.6655, 0.0549], ["Ga", 0.3341, 0.9998, 0.0551], ["Ga", 0.166, 0.1665, 0.0538], ["Ga", 0.3343, 0.4995, 0.0529], ["Ga", 0.5001, 0.8335, 0.0545], ["Ga", 0.5003, 0.3343, 0.0549], ["Ga", 0.6663, 0.6651, 0.053], ["Ga", 0.8325, 0.9998, 0.055], ["Ga", 0.6666, 0.1661, 0.0546], ["Ga", 0.8341, 0.5005, 0.0544], ["Ga", 0.9993, 0.8331, 0.0548], ["Ga", 0.0005, 0.3341, 0.0544], ["N", 0.0, 0.5, 0.0674], ["N", 0.1667, 0.8333, 0.0674], ["N", 0.0, 0.0, 0.0674], ["N", 0.1667, 0.3333, 0.0674], ["N", 0.3333, 0.6667, 0.0674], ["N", 0.3333, 0.1667, 0.0674], ["N", 0.5, 0.5, 0.0674], ["N", 0.6667, 0.8333, 0.0674], ["N", 0.5, 0.0, 0.0674], ["N", 0.6667, 0.3333, 0.0674], ["N", 0.8333, 0.6667, 0.0674], ["N", 0.8333, 0.1667, 0.0674], ["Ga", 0.0, 0.5, 0.1082], ["Ga", 0.1667, 0.8333, 0.1082], ["Ga", 0.0, 0.0, 0.1082], ["Ga", 0.1667, 0.3333, 0.1082], ["Ga", 0.3333, 0.6667, 0.1082], ["Ga", 0.3333, 0.1667, 0.1082], ["Ga", 0.5, 0.5, 0.1082], ["Ga", 0.6667, 0.8333, 0.1082], ["Ga", 0.5, 0.0, 0.1082], ["Ga", 0.6667, 0.3333, 0.1082], ["Ga", 0.8333, 0.6667, 0.1082], ["Ga", 0.8333, 0.1667, 0.1082], ["N", 0.1667, 0.6667, 0.1215], ["N", 0.3333, 1.0, 0.1215], ["N", 0.1667, 0.1667, 0.1215], ["N", 0.3333, 0.5, 0.1215], ["N", 0.5, 0.8333, 0.1215], ["N", 0.5, 0.3333, 0.1215], ["N", 0.6667, 0.6667, 0.1215], ["N", 0.8333, 1.0, 0.1215], ["N", 0.6667, 0.1667, 0.1215], ["N", 0.8333, 0.5, 0.1215], ["N", 0.0, 0.8333, 0.1215], ["N", 1.0, 0.3333, 0.1215], ["Ga", 0.1667, 0.6667, 0.1623], ["Ga", 0.3333, 1.0, 0.1623], ["Ga", 0.1667, 0.1667, 0.1623], ["Ga", 0.3333, 0.5, 0.1623], ["Ga", 0.5, 0.8333, 0.1623], ["Ga", 0.5, 0.3333, 0.1623], ["Ga", 0.6667, 0.6667, 0.1623], ["Ga", 0.8333, 1.0, 0.1623], ["Ga", 0.6667, 0.1667, 0.1623], ["Ga", 0.8333, 0.5, 0.1623], ["Ga", 0.0, 0.8333, 0.1623], ["Ga", 1.0, 0.3333, 0.1623], ["N", 0.0, 0.5, 0.1756], ["N", 0.1667, 0.8333, 0.1756], ["N", 0.0, 0.0, 0.1756], ["N", 0.1667, 0.3333, 0.1756], ["N", 0.3333, 0.6667, 0.1756], ["N", 0.3333, 0.1667, 0.1756], ["N", 0.5, 0.5, 0.1756], ["N", 0.6667, 0.8333, 0.1756], ["N", 0.5, 0.0, 0.1756], ["N", 0.6667, 0.3333, 0.1756], ["N", 0.8333, 0.6667, 0.1756], ["N", 0.8333, 0.1667, 0.1756], ["Ga", 0.0, 0.5, 0.2164], ["Ga", 0.1667, 0.8333, 0.2164], ["Ga", 0.0, 0.0, 0.2164], ["Ga", 0.1667, 0.3333, 0.2164], ["Ga", 0.3333, 0.6667, 0.2164], ["Ga", 0.3333, 0.1667, 0.2164], ["Ga", 0.5, 0.5, 0.2164], ["Ga", 0.6667, 0.8333, 0.2164], ["Ga", 0.5, 0.0, 0.2164], ["Ga", 0.6667, 0.3333, 0.2164], ["Ga", 0.8333, 0.6667, 0.2164], ["Ga", 0.8333, 0.1667, 0.2164], ["N", 0.1667, 0.6667, 0.2297], ["N", 0.3333, 1.0, 0.2297], ["N", 0.1667, 0.1667, 0.2297], ["N", 0.3333, 0.5, 0.2297], ["N", 0.5, 0.8333, 0.2297], ["N", 0.5, 0.3333, 0.2297], ["N", 0.6667, 0.6667, 0.2297], ["N", 0.8333, 1.0, 0.2297], ["N", 0.6667, 0.1667, 0.2297], ["N", 0.8333, 0.5, 0.2297], ["N", 0.0, 0.8333, 0.2297], ["N", 1.0, 0.3333, 0.2297], ["H", 0.3333, 1.0, 0.251], ["H", 0.1667, 0.1667, 0.251], ["H", 0.3333, 0.5, 0.251], ["H", 0.5, 0.8333, 0.251], ["H", 0.6667, 0.6667, 0.251], ["H", 0.6667, 0.1667, 0.251], ["H", 0.8333, 0.5, 0.251], ["H", 0.0, 0.8333, 0.251], ["H", 1.0, 0.3333, 0.251], ["P", 0.5091, 0.2907, 0.9522], ["Hf", 0.9242, 0.8682, 0.875], ["O", 0.2903, 0.2213, 0.7564], ["O", 0.1291, 0.8725, 0.6245], ["O", 0.302, 0.9311, 0.9219], ["O", 0.3963, 0.7012, 0.7407], ["O", 0.9081, 0.0084, 0.8126], ["O", 0.9117, 0.1709, 0.7724], ["O", 0.6264, 0.823, 0.9632], ["O", 0.5256, 0.9548, 0.8048], ["P", 0.3469, 0.8157, 0.8652], ["P", 0.84, 0.3279, 0.9037], ["O", 0.7831, 0.3256, 0.8035], ["P", 0.9814, 0.2432, 0.9444], ["O", 0.5931, 0.6481, 0.7375], ["O", 0.317, 0.8046, 0.6141], ["P", 0.5036, 0.8333, 0.9517], ["O", 0.1187, 0.3199, 0.9606], ["O", 0.0338, 0.0324, 0.6209], ["O", 0.1237, 0.0132, 0.9433], ["O", 0.5528, 0.9919, 0.6229], ["Hf", 0.1862, 0.5835, 0.7564], ["O", 0.0177, 0.5409, 0.962], ["O", 0.8889, 0.5373, 0.8424], ["O", 0.2589, 0.4991, 0.7889], ["O", 0.0191, 0.9648, 0.709], ["O", 0.0134, 0.4871, 0.7884], ["P", 0.4157, 0.8932, 0.6388], ["O", 0.1394, 0.5294, 0.8467], ["O", 0.1521, 0.801, 0.9667], ["O", 0.8543, 0.1897, 0.9636], ["P", 0.9221, 0.2549, 0.7468], ["O", 0.6861, 0.8052, 0.6227], ["O", 0.6436, 0.8812, 0.7202], ["O", 0.3136, 0.8317, 0.8346], ["O", 0.8136, 0.5273, 0.7718], ["O", 0.1977, 0.5417, 0.6187], ["Hf", 0.5163, 0.0498, 0.916], ["O", 0.8754, 0.7773, 0.7583], ["O", 0.4329, 0.7097, 0.8155], ["O", 0.0364, 0.2599, 0.8349], ["P", 0.6854, 0.6712, 0.6311], ["O", 0.239, 0.6462, 0.6908], ["O", 0.1435, 0.8481, 0.6944], ["O", 0.2813, 0.7633, 0.7846], ["O", 0.3743, 0.6929, 0.8683], ["P", 0.2559, 0.5198, 0.8616], ["O", 0.2373, 0.4453, 0.8876], ["O", 0.3172, 0.5098, 0.66], ["P", 0.8538, 0.6539, 0.8398], ["O", 0.9721, 0.3349, 0.9214], ["O", 0.817, 0.2996, 0.6587], ["O", 0.5149, 0.9788, 0.9616], ["P", 0.8115, 0.4148, 0.6401], ["O", 0.3654, 0.9562, 0.6588], ["O", 0.9739, 0.1177, 0.9284], ["O", 0.8335, 0.3322, 0.752], ["O", 0.504, 0.2333, 0.9228], ["O", 0.4579, 0.955, 0.8765], ["P", 0.857, 0.4252, 0.7791], ["Hf", 0.9352, 0.3801, 0.8338], ["O", 0.7173, 0.176, 0.91], ["O", 0.0542, 0.7134, 0.9212], ["Hf", 0.6952, 0.6385, 0.7746], ["O", 0.2998, 0.1327, 0.6211], ["O", 0.8117, 0.6668, 0.6191], ["O", 0.888, 0.6734, 0.9617], ["P", 0.3574, 0.6545, 0.6759], ["O", 0.44, 0.7716, 0.6538], ["O", 0.2068, 0.7636, 0.8819], ["P", 0.9186, 0.1069, 0.8355], ["O", 0.1608, 0.0503, 0.6636], ["O", 0.9007, 0.9429, 0.9674], ["O", 0.8759, 0.1083, 0.6704], ["O", 0.7853, 0.1201, 0.8314], ["O", 0.4403, 0.2393, 0.8002], ["O", 0.5459, 0.5422, 0.6225], ["O", 0.0616, 0.3551, 0.6562], ["P", 0.145, 0.9839, 0.6929], ["P", 0.9784, 0.9795, 0.9391], ["O", 0.4914, 0.4195, 0.9589], ["O", 0.7805, 0.6687, 0.8672], ["P", 0.4511, 0.2763, 0.7708], ["Hf", 0.9977, 0.7761, 0.7304], ["P", 0.3912, 0.8204, 0.8063], ["O", 0.4475, 0.1494, 0.7502], ["O", 0.1184, 0.9248, 0.89], ["P", 0.6664, 0.0384, 0.725], ["O", 0.6768, 0.8122, 0.7843], ["O", 0.8796, 0.3233, 0.8736], ["P", 0.7257, 0.5584, 0.6828], ["O", 0.9423, 0.4879, 0.6226], ["O", 0.3894, 0.1618, 0.967], ["O", 0.6771, 0.3471, 0.6233], ["O", 0.4795, 0.6649, 0.6946], ["O", 0.7651, 0.6411, 0.8152], ["O", 0.5903, 0.0712, 0.7047], ["O", 0.5028, 0.5391, 0.7997], ["P", 0.3813, 0.5497, 0.808], ["O", 0.7057, 0.6706, 0.6634], ["O", 0.2823, 0.1077, 0.7085], ["O", 0.9901, 0.7997, 0.8418], ["P", 0.1963, 0.4333, 0.638], ["P", 0.1572, 0.0184, 0.6315], ["O", 0.6431, 0.0366, 0.7562], ["P", 0.024, 0.6778, 0.9536], ["P", 0.5268, 0.7242, 0.7255], ["O", 0.5541, 0.4161, 0.7596], ["P", 0.1731, 0.845, 0.9053], ["O", 0.8194, 0.5199, 0.6623], ["O", 0.9187, 0.0384, 0.864], ["O", 0.8871, 0.8735, 0.917], ["O", 0.2161, 0.3283, 0.6214], ["O", 0.0683, 0.3723, 0.74], ["O", 0.1858, 0.9518, 0.7504], ["Hf", 0.7297, 0.9996, 0.791], ["O", 0.8201, 0.4422, 0.9131], ["O", 0.8381, 0.1497, 0.7227], ["O", 0.6515, 0.322, 0.9647], ["O", 0.5919, 0.4377, 0.6897], ["P", 0.9024, 0.2203, 0.6514], ["O", 0.8319, 0.6473, 0.7044], ["O", 0.8854, 0.1946, 0.6204], ["O", 0.5152, 0.8594, 0.9207], ["P", 0.2917, 0.0949, 0.7411], ["O", 0.3647, 0.7111, 0.9621], ["O", 0.0779, 0.6568, 0.7418], ["O", 0.3389, 0.4859, 0.8387]]}, "structure_after_r2scan": {"lattice_angstrom": [[9.567, 5.524, 0.0], [-9.567, 5.524, 0.0], [0.0, 0.0, 48.007]], "sites_fractional": [["Ga", 0.9983, 0.4989, 0.585], ["Ga", 0.1755, 0.8359, 0.5879], ["Ga", 0.0013, 0.001, 0.583], ["Ga", 0.1735, 0.3341, 0.5826], ["Ga", 0.3224, 0.6682, 0.5867], ["Ga", 0.3325, 0.1646, 0.5833], ["Ga", 0.5046, 0.505, 0.5837], ["Ga", 0.6678, 0.8307, 0.584], ["Ga", 0.5056, 0.9967, 0.5849], ["Ga", 0.6679, 0.3348, 0.584], ["Ga", 0.838, 0.6693, 0.581], ["Ga", 0.8385, 0.1689, 0.5834], ["N", 0.1586, 0.6657, 0.5712], ["N", 0.3396, 0.0007, 0.5714], ["N", 0.1685, 0.1675, 0.5694], ["N", 0.3384, 0.5064, 0.5715], ["N", 0.5009, 0.8281, 0.5714], ["N", 0.5, 0.3338, 0.5721], ["N", 0.6694, 0.6678, 0.569], ["N", 0.8332, 0.9996, 0.5713], ["N", 0.6704, 0.1684, 0.5716], ["N", 0.8327, 0.4985, 0.5701], ["N", 0.0061, 0.8364, 0.5707], ["N", 0.0055, 0.3367, 0.571], ["Ga", 0.1654, 0.6671, 0.531], ["Ga", 0.3335, 0.9989, 0.531], ["Ga", 0.167, 0.1669, 0.5296], ["Ga", 0.3346, 0.5022, 0.5308], ["Ga", 0.4997, 0.8318, 0.5309], ["Ga", 0.4999, 0.3335, 0.5307], ["Ga", 0.6667, 0.667, 0.5295], ["Ga", 0.833, 0.9994, 0.5304], ["Ga", 0.6666, 0.1665, 0.5307], ["Ga", 0.8336, 0.4997, 0.53], ["Ga", 0.002, 0.834, 0.5305], ["Ga", 0.0011, 0.3347, 0.5304], ["N", 0.0, 0.5, 0.517], ["N", 0.1667, 0.8333, 0.517], ["N", 0.0, 0.0, 0.517], ["N", 0.1667, 0.3333, 0.517], ["N", 0.3333, 0.6667, 0.517], ["N", 0.3333, 0.1667, 0.517], ["N", 0.5, 0.5, 0.517], ["N", 0.6667, 0.8333, 0.517], ["N", 0.5, 0.0, 0.517], ["N", 0.6667, 0.3333, 0.517], ["N", 0.8333, 0.6667, 0.517], ["N", 0.8333, 0.1667, 0.517], ["Ga", 0.0, 0.5, 0.4763], ["Ga", 0.1667, 0.8333, 0.4763], ["Ga", 0.0, 0.0, 0.4763], ["Ga", 0.1667, 0.3333, 0.4763], ["Ga", 0.3333, 0.6667, 0.4763], ["Ga", 0.3333, 0.1667, 0.4763], ["Ga", 0.5, 0.5, 0.4763], ["Ga", 0.6667, 0.8333, 0.4763], ["Ga", 0.5, 0.0, 0.4763], ["Ga", 0.6667, 0.3333, 0.4763], ["Ga", 0.8333, 0.6667, 0.4763], ["Ga", 0.8333, 0.1667, 0.4763], ["N", 0.1667, 0.6667, 0.4629], ["N", 0.3333, 1.0, 0.4629], ["N", 0.1667, 0.1667, 0.4629], ["N", 0.3333, 0.5, 0.4629], ["N", 0.5, 0.8333, 0.4629], ["N", 0.5, 0.3333, 0.4629], ["N", 0.6667, 0.6667, 0.4629], ["N", 0.8333, 1.0, 0.4629], ["N", 0.6667, 0.1667, 0.4629], ["N", 0.8333, 0.5, 0.4629], ["N", 0.0, 0.8333, 0.4629], ["N", 1.0, 0.3333, 0.4629], ["Ga", 0.1667, 0.6667, 0.4222], ["Ga", 0.3333, 1.0, 0.4222], ["Ga", 0.1667, 0.1667, 0.4222], ["Ga", 0.3333, 0.5, 0.4222], ["Ga", 0.5, 0.8333, 0.4222], ["Ga", 0.5, 0.3333, 0.4222], ["Ga", 0.6667, 0.6667, 0.4222], ["Ga", 0.8333, 1.0, 0.4222], ["Ga", 0.6667, 0.1667, 0.4222], ["Ga", 0.8333, 0.5, 0.4222], ["Ga", 0.0, 0.8333, 0.4222], ["Ga", 1.0, 0.3333, 0.4222], ["N", 0.0, 0.5, 0.4088], ["N", 0.1667, 0.8333, 0.4088], ["N", 0.0, 0.0, 0.4088], ["N", 0.1667, 0.3333, 0.4088], ["N", 0.3333, 0.6667, 0.4088], ["N", 0.3333, 0.1667, 0.4088], ["N", 0.5, 0.5, 0.4088], ["N", 0.6667, 0.8333, 0.4088], ["N", 0.5, 0.0, 0.4088], ["N", 0.6667, 0.3333, 0.4088], ["N", 0.8333, 0.6667, 0.4088], ["N", 0.8333, 0.1667, 0.4088], ["Ga", 0.0, 0.5, 0.3681], ["Ga", 0.1667, 0.8333, 0.3681], ["Ga", 0.0, 0.0, 0.3681], ["Ga", 0.1667, 0.3333, 0.3681], ["Ga", 0.3333, 0.6667, 0.3681], ["Ga", 0.3333, 0.1667, 0.3681], ["Ga", 0.5, 0.5, 0.3681], ["Ga", 0.6667, 0.8333, 0.3681], ["Ga", 0.5, 0.0, 0.3681], ["Ga", 0.6667, 0.3333, 0.3681], ["Ga", 0.8333, 0.6667, 0.3681], ["Ga", 0.8333, 0.1667, 0.3681], ["N", 0.1667, 0.6667, 0.3547], ["N", 0.3333, 1.0, 0.3547], ["N", 0.1667, 0.1667, 0.3547], ["N", 0.3333, 0.5, 0.3547], ["N", 0.5, 0.8333, 0.3547], ["N", 0.5, 0.3333, 0.3547], ["N", 0.6667, 0.6667, 0.3547], ["N", 0.8333, 1.0, 0.3547], ["N", 0.6667, 0.1667, 0.3547], ["N", 0.8333, 0.5, 0.3547], ["N", 0.0, 0.8333, 0.3547], ["N", 1.0, 0.3333, 0.3547], ["H", 0.3333, 1.0, 0.3335], ["H", 0.1667, 0.1667, 0.3335], ["H", 0.3333, 0.5, 0.3335], ["H", 0.5, 0.8333, 0.3335], ["H", 0.6667, 0.6667, 0.3335], ["H", 0.6667, 0.1667, 0.3335], ["H", 0.8333, 0.5, 0.3335], ["H", 0.0, 0.8333, 0.3335], ["H", 1.0, 0.3333, 0.3335], ["Ga", 0.0015, 0.5025, 0.0003], ["Ga", 0.1674, 0.8326, 0.0036], ["Ga", 0.9919, 0.9941, 0.0007], ["Ga", 0.1604, 0.3309, 0.9984], ["Ga", 0.3356, 0.6695, 0.0001], ["Ga", 0.3323, 0.1647, 0.0021], ["Ga", 0.5002, 0.4895, 0.9963], ["Ga", 0.6689, 0.8356, 0.9998], ["Ga", 0.5001, 0.0009, 0.0011], ["Ga", 0.6655, 0.3321, 0.0023], ["Ga", 0.8371, 0.6675, 0.9992], ["Ga", 0.8328, 0.1672, 0.0021], ["N", 0.1692, 0.6641, 0.0146], ["N", 0.3338, 0.9987, 0.0144], ["N", 0.1618, 0.1645, 0.0119], ["N", 0.3343, 0.4969, 0.0099], ["N", 0.5008, 0.8341, 0.0144], ["N", 0.4988, 0.3331, 0.0152], ["N", 0.6656, 0.6629, 0.0103], ["N", 0.8293, 0.0008, 0.0152], ["N", 0.6658, 0.1654, 0.0141], ["N", 0.8338, 0.5001, 0.0134], ["N", 0.9989, 0.8331, 0.0145], ["N", 0.0004, 0.3368, 0.0137], ["Ga", 0.1672, 0.6656, 0.0547], ["Ga", 0.3341, 1.0, 0.0548], ["Ga", 0.1654, 0.1664, 0.0536], ["Ga", 0.334, 0.4994, 0.0527], ["Ga", 0.5003, 0.8336, 0.0543], ["Ga", 0.5002, 0.3343, 0.0548], ["Ga", 0.6661, 0.6656, 0.0528], ["Ga", 0.8322, 0.9998, 0.0549], ["Ga", 0.6664, 0.1661, 0.0546], ["Ga", 0.8338, 0.5005, 0.0541], ["Ga", 0.9992, 0.8333, 0.0546], ["Ga", 0.0004, 0.3344, 0.0542], ["N", 0.0, 0.5, 0.0674], ["N", 0.1667, 0.8333, 0.0674], ["N", 0.0, 0.0, 0.0674], ["N", 0.1667, 0.3333, 0.0674], ["N", 0.3333, 0.6667, 0.0674], ["N", 0.3333, 0.1667, 0.0674], ["N", 0.5, 0.5, 0.0674], ["N", 0.6667, 0.8333, 0.0674], ["N", 0.5, 0.0, 0.0674], ["N", 0.6667, 0.3333, 0.0674], ["N", 0.8333, 0.6667, 0.0674], ["N", 0.8333, 0.1667, 0.0674], ["Ga", 0.0, 0.5, 0.1082], ["Ga", 0.1667, 0.8333, 0.1082], ["Ga", 0.0, 0.0, 0.1082], ["Ga", 0.1667, 0.3333, 0.1082], ["Ga", 0.3333, 0.6667, 0.1082], ["Ga", 0.3333, 0.1667, 0.1082], ["Ga", 0.5, 0.5, 0.1082], ["Ga", 0.6667, 0.8333, 0.1082], ["Ga", 0.5, 0.0, 0.1082], ["Ga", 0.6667, 0.3333, 0.1082], ["Ga", 0.8333, 0.6667, 0.1082], ["Ga", 0.8333, 0.1667, 0.1082], ["N", 0.1667, 0.6667, 0.1215], ["N", 0.3333, 1.0, 0.1215], ["N", 0.1667, 0.1667, 0.1215], ["N", 0.3333, 0.5, 0.1215], ["N", 0.5, 0.8333, 0.1215], ["N", 0.5, 0.3333, 0.1215], ["N", 0.6667, 0.6667, 0.1215], ["N", 0.8333, 1.0, 0.1215], ["N", 0.6667, 0.1667, 0.1215], ["N", 0.8333, 0.5, 0.1215], ["N", 0.0, 0.8333, 0.1215], ["N", 1.0, 0.3333, 0.1215], ["Ga", 0.1667, 0.6667, 0.1623], ["Ga", 0.3333, 1.0, 0.1623], ["Ga", 0.1667, 0.1667, 0.1623], ["Ga", 0.3333, 0.5, 0.1623], ["Ga", 0.5, 0.8333, 0.1623], ["Ga", 0.5, 0.3333, 0.1623], ["Ga", 0.6667, 0.6667, 0.1623], ["Ga", 0.8333, 1.0, 0.1623], ["Ga", 0.6667, 0.1667, 0.1623], ["Ga", 0.8333, 0.5, 0.1623], ["Ga", 0.0, 0.8333, 0.1623], ["Ga", 1.0, 0.3333, 0.1623], ["N", 0.0, 0.5, 0.1756], ["N", 0.1667, 0.8333, 0.1756], ["N", 0.0, 0.0, 0.1756], ["N", 0.1667, 0.3333, 0.1756], ["N", 0.3333, 0.6667, 0.1756], ["N", 0.3333, 0.1667, 0.1756], ["N", 0.5, 0.5, 0.1756], ["N", 0.6667, 0.8333, 0.1756], ["N", 0.5, 0.0, 0.1756], ["N", 0.6667, 0.3333, 0.1756], ["N", 0.8333, 0.6667, 0.1756], ["N", 0.8333, 0.1667, 0.1756], ["Ga", 0.0, 0.5, 0.2164], ["Ga", 0.1667, 0.8333, 0.2164], ["Ga", 0.0, 0.0, 0.2164], ["Ga", 0.1667, 0.3333, 0.2164], ["Ga", 0.3333, 0.6667, 0.2164], ["Ga", 0.3333, 0.1667, 0.2164], ["Ga", 0.5, 0.5, 0.2164], ["Ga", 0.6667, 0.8333, 0.2164], ["Ga", 0.5, 0.0, 0.2164], ["Ga", 0.6667, 0.3333, 0.2164], ["Ga", 0.8333, 0.6667, 0.2164], ["Ga", 0.8333, 0.1667, 0.2164], ["N", 0.1667, 0.6667, 0.2297], ["N", 0.3333, 1.0, 0.2297], ["N", 0.1667, 0.1667, 0.2297], ["N", 0.3333, 0.5, 0.2297], ["N", 0.5, 0.8333, 0.2297], ["N", 0.5, 0.3333, 0.2297], ["N", 0.6667, 0.6667, 0.2297], ["N", 0.8333, 1.0, 0.2297], ["N", 0.6667, 0.1667, 0.2297], ["N", 0.8333, 0.5, 0.2297], ["N", 0.0, 0.8333, 0.2297], ["N", 1.0, 0.3333, 0.2297], ["H", 0.3333, 1.0, 0.251], ["H", 0.1667, 0.1667, 0.251], ["H", 0.3333, 0.5, 0.251], ["H", 0.5, 0.8333, 0.251], ["H", 0.6667, 0.6667, 0.251], ["H", 0.6667, 0.1667, 0.251], ["H", 0.8333, 0.5, 0.251], ["H", 0.0, 0.8333, 0.251], ["H", 1.0, 0.3333, 0.251], ["P", 0.5029, 0.2915, 0.9517], ["Hf", 0.9108, 0.8731, 0.8746], ["O", 0.2805, 0.2189, 0.7565], ["O", 0.1268, 0.8702, 0.6242], ["O", 0.294, 0.9374, 0.9208], ["O", 0.3868, 0.6999, 0.74], ["O", 0.8893, 0.0077, 0.8147], ["O", 0.9021, 0.1708, 0.7732], ["O", 0.6202, 0.8256, 0.9624], ["O", 0.5154, 0.9572, 0.8048], ["P", 0.3361, 0.819, 0.8648], ["P", 0.8338, 0.3305, 0.9042], ["O", 0.7713, 0.3338, 0.8031], ["P", 0.9731, 0.2406, 0.9445], ["O", 0.5825, 0.6443, 0.7373], ["O", 0.3175, 0.8057, 0.6135], ["P", 0.4967, 0.8361, 0.9513], ["O", 0.1114, 0.3156, 0.9604], ["O", 0.0337, 0.0316, 0.6209], ["O", 0.108, 0.0057, 0.9437], ["O", 0.5529, 0.9921, 0.6226], ["Hf", 0.1789, 0.5827, 0.7568], ["O", 0.0162, 0.5428, 0.9616], ["O", 0.8808, 0.5432, 0.8431], ["O", 0.2554, 0.5, 0.7892], ["O", 0.0116, 0.961, 0.7081], ["O", 0.0049, 0.4883, 0.7883], ["P", 0.4156, 0.8931, 0.6384], ["O", 0.1301, 0.5334, 0.8456], ["O", 0.1503, 0.8027, 0.9662], ["O", 0.8467, 0.1892, 0.9639], ["P", 0.9146, 0.2542, 0.7474], ["O", 0.6847, 0.803, 0.6225], ["O", 0.6367, 0.8802, 0.7206], ["O", 0.3034, 0.8341, 0.8341], ["O", 0.8096, 0.5314, 0.7694], ["O", 0.1975, 0.5402, 0.6181], ["Hf", 0.5086, 0.0531, 0.9148], ["O", 0.8636, 0.7783, 0.7571], ["O", 0.425, 0.7126, 0.8159], ["O", 0.0276, 0.2639, 0.835], ["P", 0.6848, 0.6694, 0.631], ["O", 0.2336, 0.6448, 0.6886], ["O", 0.14, 0.8454, 0.6946], ["O", 0.2743, 0.764, 0.7842], ["O", 0.3617, 0.6959, 0.8685], ["P", 0.2426, 0.5222, 0.8616], ["O", 0.2198, 0.4484, 0.8877], ["O", 0.3213, 0.5121, 0.6591], ["P", 0.8469, 0.6599, 0.8397], ["O", 0.9649, 0.3322, 0.9216], ["O", 0.8191, 0.2964, 0.6587], ["O", 0.507, 0.9801, 0.9616], ["P", 0.8107, 0.4107, 0.6404], ["O", 0.3637, 0.9556, 0.6582], ["O", 0.9612, 0.1125, 0.9286], ["O", 0.8268, 0.3324, 0.7519], ["O", 0.4977, 0.237, 0.9222], ["O", 0.4497, 0.9581, 0.8759], ["P", 0.8496, 0.4289, 0.7784], ["Hf", 0.9226, 0.383, 0.8336], ["O", 0.7102, 0.1772, 0.9094], ["O", 0.049, 0.7154, 0.921], ["Hf", 0.6871, 0.6393, 0.7742], ["O", 0.2983, 0.1299, 0.621], ["O", 0.8114, 0.666, 0.619], ["O", 0.8854, 0.6744, 0.9614], ["P", 0.3558, 0.6551, 0.6751], ["O", 0.4406, 0.7717, 0.6528], ["O", 0.1952, 0.772, 0.8806], ["P", 0.9062, 0.1135, 0.8366], ["O", 0.1599, 0.0465, 0.6637], ["O", 0.8883, 0.9379, 0.9679], ["O", 0.8808, 0.1069, 0.67], ["O", 0.7776, 0.1342, 0.8321], ["O", 0.4237, 0.2348, 0.8013], ["O", 0.5465, 0.5403, 0.6219], ["O", 0.0647, 0.3552, 0.6558], ["P", 0.1399, 0.98, 0.6932], ["P", 0.963, 0.9732, 0.9392], ["O", 0.4982, 0.4277, 0.9584], ["O", 0.7669, 0.6751, 0.8659], ["P", 0.439, 0.2727, 0.7719], ["Hf", 0.9896, 0.7735, 0.7306], ["P", 0.3822, 0.8216, 0.8064], ["O", 0.4374, 0.1461, 0.7515], ["O", 0.1032, 0.928, 0.8905], ["P", 0.6606, 0.0378, 0.7251], ["O", 0.6673, 0.815, 0.7834], ["O", 0.876, 0.3329, 0.8742], ["P", 0.7211, 0.5543, 0.6829], ["O", 0.941, 0.4866, 0.6228], ["O", 0.3737, 0.1683, 0.9656], ["O", 0.6775, 0.3416, 0.6231], ["O", 0.4765, 0.6674, 0.6944], ["O", 0.767, 0.648, 0.8138], ["O", 0.587, 0.0708, 0.7042], ["O", 0.4991, 0.5435, 0.8013], ["P", 0.3756, 0.5524, 0.809], ["O", 0.7034, 0.6671, 0.6633], ["O", 0.2755, 0.1054, 0.7091], ["O", 0.9824, 0.8064, 0.8424], ["P", 0.1987, 0.4336, 0.6376], ["P", 0.1561, 0.016, 0.6317], ["O", 0.6342, 0.0366, 0.7561], ["P", 0.0216, 0.6796, 0.9533], ["P", 0.5189, 0.7235, 0.7256], ["O", 0.5438, 0.4123, 0.761], ["P", 0.1633, 0.8504, 0.9048], ["O", 0.8132, 0.5125, 0.6626], ["O", 0.9045, 0.0451, 0.8653], ["O", 0.8713, 0.8688, 0.9171], ["O", 0.2193, 0.3293, 0.6209], ["O", 0.0607, 0.3703, 0.7403], ["O", 0.1755, 0.9491, 0.7506], ["Hf", 0.7177, 0.9999, 0.7913], ["O", 0.8145, 0.4431, 0.9149], ["O", 0.8324, 0.1482, 0.7232], ["O", 0.6393, 0.3087, 0.9647], ["O", 0.5866, 0.4355, 0.6899], ["P", 0.9062, 0.2195, 0.6514], ["O", 0.8288, 0.6443, 0.7041], ["O", 0.8899, 0.1956, 0.6202], ["O", 0.5058, 0.8616, 0.9203], ["P", 0.283, 0.0923, 0.7417], ["O", 0.3593, 0.7116, 0.9618], ["O", 0.072, 0.6534, 0.7411], ["O", 0.3302, 0.4893, 0.8396]]}, "definitions": "The barrier for holes is the channel's valence edge less the insulator's, and that for electrons is the insulator's conduction edge less the channel's. By our own rule, the glass's valence edge passes over one filled level for every 20 anions, which in oxides usually puts it 0.2 to 0.7 eV under the highest, and with nitrogen can put it further. Its conduction edge passes over up to as many empty levels that are spread over fewer than ten atoms.", "run_times": ["r²SCAN and HSE06 on the channel's crystal (4 atoms): 11 s on 16 vCPUs (Intel Xeon).", "melt, quench and vibrations of the glass with PET-MAD, 6 runs (102 atoms): 901 to 1,815 s each on 4 vCPUs (AMD EPYC, Intel Xeon).", "r²SCAN relaxation of the glass in the DFT code, 6 runs (102 atoms): 179 to 1,545 s each on 16 vCPUs (AMD EPYC, Intel Xeon).", "levels of the glass in the DFT code, once with HSE06 and twice with dielectric-dependent PBE0, 6 runs (102 atoms): 426 to 597 s each on 16 vCPUs (Intel Xeon).", "melt and quench of the insulator on the channel with PET-MAD, 10 runs (296 atoms): 1,291 to 1,696 s each on 16 vCPUs (AMD EPYC, Intel Xeon).", "r²SCAN relaxation of the stack in the DFT code, 10 runs (386 atoms): 593 to 1,835 s each on 16 vCPUs (AMD EPYC, Intel Xeon)."]}